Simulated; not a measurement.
{"formula": "BaIrAl2", "space_group": "Cmcm", "property": "optical response and colour of a metal", "method": {"name": "r²SCAN", "program": "dft", "known_error": "In our tests on 21 metals, its reflectance near 633 nm missed the measured one by 4 percentage points in the median, but by 19 to 28 in copper, TiN and AuAl₂, and in an earlier test by 38 in VN."}, "notes": ["The spectrum is that of independent particles, without local fields or spin–orbit coupling. The free electrons' damping isn't calculated, but taken as 0.1 eV. The transitions between bands are smeared by 0.1 eV, and their lifetimes, which would smooth peaks and dips, are left out.", "A reflectance is a flat surface's at normal incidence, and the colour is that of its mirror reflection in daylight. They and ε are means over polarisations. The film is free-standing and has that mean ε, and the sunlight is AM1.5G. The sphere is far smaller than the wavelength, and a value for a range is a mean over photon energy.", "The lowest plasmon is taken as the first energy at which ε₁ rises through zero with an ε₂ under 2, or under 5 if that zero is sharp. The strongest peak of energy loss can lie far higher. Over 8 eV ε₁ often grazes zero, so the plasmon can be many eV wide, and another zero could have counted. Its energy hasn't been tested against measurement."], "values": {"unscreened_plasma_energy_of_free_electrons_eV": 3.67, "least_unscreened_plasma_energy_over_polarisations_eV": 1.98, "polarisation_of_plasmon_and_onset": "along c", "lowest_plasmon_eV": 11.08, "interband_onset_eV": null, "reflectance_percent": {"450 nm": 41, "550 nm": 45, "633 nm": 50, "650 nm": 53}, "permittivity_at_633_nm": {"ε1": -3.1, "ε2": 6.8}, "interband_ε2": {"0.5 eV": 47, "0.75 eV": 39, "1 eV": 38, "1.25 eV": 26, "1.5 eV": 14, "2 eV": 6.7, "3 eV": 7.2, "5 eV": 4.9}, "plasmonic_quality_−ε1/ε2_at_633_nm": 0.46, "colour_CIELAB": {"L*": 73, "a*": 2, "b*": 5, "C*": 5}, "sunlight_absorbed_by_an_opaque_piece_percent": 43, "daylight_through_a_10_nm_film_percent": 46, "width_of_hyperbolic_range_eV": 0.0, "absorption_of_a_small_sphere_in_water_um2_per_um3": {"400 to 700 nm": 27, "700 to 1350 nm": 6.6}, "mean_interband_ε2_from_800_to_2500_nm": 33}, "structure": {"cell": {"a": 4.276, "b": 12.299, "c": 7.306}, "sites": [["Ba", "4c", 0, 0.043, 0.25], ["Ir", "4c", 0, 0.7827, 0.25], ["Al", "8f", 0, 0.3054, 0.0642]], "relaxed_in": "r²SCAN", "starting_structure": "a calculated one from the Alexandria database"}, "ground_state": {"method": "r²SCAN", "program": "dft", "energy_above_hull_meV_per_atom": 0, "magnetic_order": "none"}, "notes_on_the_results": {"notes": ["The free electrons' plasma energy is 3.67 eV (4.2 along a, 2.0 along b and 4.3 along c). The plasmon is given for light polarised along c, where the crystal conducts best. That polarisation's ε₁ first rises through zero at 2.29 eV, but with an ε₂ of 7.7 that is too damped to count as a plasmon. The lowest zero that is sharp, or has little loss, is the plasmon at 11.08 eV.", "Up to 8 eV, the mean ε₂ of the transitions between bands has a local peak of 9.2 at 2.4 eV. For light polarised along c, the ε₂ of the transitions between bands is already over 1 at 0.3 eV, the lowest energy that is looked at, so no onset is given. A clear window, in which it stays under 1 just above the plasmon, is looked for only where the plasmon lies under 5 eV.", "At 633 nm, by axis, ε is −9.4 + 7.4i along a, 4.3 + 6.2i along b and −4.3 + 6.9i along c. Depending on the polarisation, it reflects 70% along a, 27% along b and 53% along c, a contrast of 43 points.", "The absorption of a small sphere of it in water has no strong, clear peak between 0.5 and 5 eV, but rises to 66 μm² per μm³ by 5 eV. The sphere's plasmon needs ε₁ near −3.5 and a small ε₂.", "From 1.49 eV to 5.58 eV, ε₁ is negative for one polarisation and positive for another, and that is the widest of several such stretches. But to count as hyperbolic it has to be larger in size than ε₂ in both, and no such range is 0.05 eV wide. Within that stretch it comes nearest at 2.08 eV, where ε is −7.1 + 7.1i along a, 6.7 + 7.4i along b and −2.2 + 7.0i along c."]}, "run_times": {"this_property": ["r²SCAN single point with independent-particle optics (8 atoms, 300 k-points, 108 bands, k·p interpolation between the k-points): 70 s on 4 vCPUs (AMD EPYC)."]}}